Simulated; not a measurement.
{"formula": "BaPbI4", "space_group": "C2/m", "property": "relaxed structure and formation energy", "method": {"name": "r²SCAN+rVV10", "program": "dft", "known_error": "On layered crystals in our tests, it missed measured formation enthalpies by 0.08 eV per atom and volumes by 1.9% on average. Its competing phases and elements may have used any of our builds. Put on one zero, their energies agreed within 0.13 meV per atom in nine of ten, but about one magnetic run in fifty ended in another state."}, "notes": ["A learned potential took the relaxation's first steps, and DFT finished it. No distortion of lower symmetry was looked for, except any that an order of spins or orbitals brings, so the crystal may be unstable against one.", "The values with spin–orbit coupling rest on a further run, with no atom moved. All the others leave it out. In our tests on four compounds of Pb, formation energies lay 0.12 eV per atom below measured enthalpies on average without the coupling, and 0.03 below with it.", "The hull is built from a list of measured and predicted phases of these elements, in the same method. Most of those were relaxed by a learned potential and then loosely by DFT, which in a few left the potential's cell as it was.", "Without spin–orbit coupling, which lowers free atoms of Tl, Pb, Bi and Po, the cohesive energy is too high.", "A label such as I1 counts that element's sites, in the structure's order.", "The formation energy is relative to bcc Ba, fcc Pb and solid I₂.", "Our list of phases has no other structure of this formula, so none was compared.", "Without spin–orbit coupling, the gap in r²SCAN+rVV10 of a halide of Tl or Pb is typically about 10% too narrow.", "With spin–orbit coupling a gap in r²SCAN+rVV10 is usually too narrow, so it needn't be nearer the real one than the gap without."], "structure": {"cell": {"a": 16.173, "b": 4.813, "c": 8.417, "beta": 121}, "sites": [["Ba", "2a", 0, 0, 0], ["Pb", "2d", 0, 0.5, 0.5], ["I", "4i", 0.1312, 0, 0.781], ["I", "4i", 0.367, 0, 0.6825]], "relaxed_in": "r²SCAN+rVV10", "before_relaxation": {"source": "a calculated one, made by putting other elements into a structure from the Materials Project or the Crystallography Open Database and relaxing it with the learned potential PET-OMat", "space_group": "C2/m", "cell": {"a": 17.443, "b": 4.929, "c": 8.576, "beta": 119.28}, "sites": [["Ba", "2a", 0, 0, 0], ["Pb", "2d", 0, 0.5, 0.5], ["I", "4i", 0.1179, 0, 0.7676], ["I", "4i", 0.3787, 0, 0.6941]]}}, "values": {"formation_energy_eV_per_atom": -1.353, "energy_above_hull_meV_per_atom": 61, "cohesive_energy_eV_per_atom": 3.21, "band_gap_eV": 2.96, "gap_is_direct": false, "least_direct_gap_eV": 3.15, "density_g_per_cm3": 5.04, "volume_Å3_per_atom": 46.8, "magnetic_order": "none", "formation_energy_with_spin_orbit_eV_per_atom": -1.3, "band_gap_with_spin_orbit_eV": 2.39, "least_direct_gap_with_spin_orbit_eV": 2.47, "dimensions_of_bonding": 2, "is_polar": false, "nearest_neighbours_Å": {"Pb–I": 3.22, "Ba–I": 3.41}, "neighbours": {"Ba": "6 I (4 at 3.41 and 2 at 3.45 Å) [BaI₆ octahedron, angles 84 to 96°]", "Pb": "6 I (2 at 3.22 and 4 at 3.27 Å) [PbI₆ octahedron, angles 85 to 95°]", "I1": "2 Pb at 3.27 Å and 1 Ba at 3.45 Å", "I2": "1 Pb at 3.22 Å and 2 Ba at 3.41 Å"}, "lowest_mixture_of_other_formulas": [{"formula": "PbI2", "space_group": "P6_3mc", "share_of_atoms": 0.5, "formation_energy_eV_per_atom": -0.732, "structure_is_from": "the Materials Project"}, {"formula": "BaI2", "space_group": "Pnma", "share_of_atoms": 0.5, "formation_energy_eV_per_atom": -2.096, "structure_is_from": "the Materials Project"}], "energy_above_that_mixture_meV_per_atom": 61}, "notes_on_the_results": {"notes": ["Through its 6 I, Ba shares edges with 2 Ba and 4 Pb. Through its 6 I, Pb shares edges with 4 Ba and 2 Pb.", "The strongest bonds, judged by their lengths, form layers, and the shortest contact between those is I–I at 4.19 Å.", "No moments survive from a start with parallel spins.", "The band gap is indirect, from a point near k = (0.14, 0.32, −0.03) to the zone-boundary point k = (1, 0, 0). The least direct gap lies at the zone-boundary point k = (0, 0, 0.5). Here k is in the reciprocal axes of the conventional cell."]}, "run_times": {"relaxation_and_ground_state": ["r²SCAN+rVV10 single point, 2 runs (6 atoms): 5 s (24 k-points) and 7 s (36 k-points, spin-polarised) on 4 vCPUs.", "r²SCAN+rVV10 relaxation, 2 runs (6 atoms): 8 s (135 k-points, 2 steps) and 16 s (36 k-points, 6 steps) on 4 vCPUs.", "r²SCAN+rVV10 single point with band energies, 3 runs (6 atoms, 45 k-points): from 9 s (bands at 25 k-points) to 15 s (bands at 87 k-points) on 4 vCPUs (Intel Xeon 6975P-C), summing to 33 s.", "r²SCAN+rVV10+SOC single point with band energies, 2 runs (6 atoms, 24 k-points): 9 s (bands at 10 k-points) and 41 s (with a search for the band edges over many further k-points) on 4 vCPUs.", "Together these used 7.9 vCPU-minutes."]}}